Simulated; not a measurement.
{"formula": "CsMg3ZnP3", "space_group": "Pmm2", "property": "band gap", "method": {"name": "HSE06, without phonons or spin–orbit coupling, but for the values that name the coupling", "program": "dft", "known_error": "In our tests on 150 semiconductors to which it gave 1 to 4 eV, HSE06 missed the measured gap by 0.3 eV on average, and was up to about 1 eV too narrow in ionic ones."}, "notes": ["Coordinates of k are in the reciprocal axes of the conventional cell."], "structure": {"cell": {"a": 4.209, "b": 4.37, "c": 10.534}, "sites": [["Cs", "1a", 0, 0, 0], ["Mg", "1b", 0, 0.5, 0.3535], ["Mg", "1c", 0.5, 0, 0.3421], ["Mg", "1c", 0.5, 0, 0.65], ["Zn", "1b", 0, 0.5, 0.6593], ["P", "1a", 0, 0, 0.501], ["P", "1d", 0.5, 0.5, 0.2252], ["P", "1d", 0.5, 0.5, 0.7709]], "relaxed_in": "r²SCAN", "starting_structure": "a calculated one from the Open Quantum Materials Database"}, "values": {"band_gap_eV": 1.98, "gap_type": "indirect", "valence_top_at": "Γ", "conduction_bottom_at": "zone-boundary point k = (0.5, 0.5, 0)", "least_direct_gap_eV": 2.11, "least_direct_gap_at": "Γ", "band_gap_with_spin_orbit_eV": 1.97}, "ground_state": {"method": "r²SCAN", "program": "dft", "energy_above_hull_meV_per_atom": 7, "band_gap_eV": 1.67, "magnetic_order": "none"}, "notes_on_the_results": {"notes": ["The gap with spin–orbit coupling is HSE06's, less the 0.01 eV that the coupling takes from the gap in r²SCAN on this structure."]}, "run_times": {"this_property": ["HSE06 single point with band energies (8 atoms, 64 k-points, bands at 2 k-points): 28 s on 16 vCPUs (Intel Xeon).", "r²SCAN+SOC single point with band energies (8 atoms, 60 k-points, with a search for the band edges over many further k-points): 23 s on 16 vCPUs (Intel Xeon).", "Together these used 14 vCPU-minutes.", "Of these, the runs added for a study of the band edges with spin–orbit coupling (methods run: r²SCAN+SOC) used 6.1 vCPU-minutes.", "A calculation may also rest on runs that weren't added for it."]}}